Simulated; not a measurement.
{"formula": "La2Zn2Ge", "space_group": "C2/m", "property": "optical response and colour of a metal", "method": {"name": "r²SCAN", "program": "dft", "known_error": "In our tests on 21 metals, its reflectance near 633 nm missed the measured one by 4 percentage points in the median, but by 19 to 28 in copper, TiN and AuAl₂, and in an earlier test by 38 in VN."}, "notes": ["The spectrum is that of independent particles, without local fields or spin–orbit coupling. The free electrons' damping isn't calculated, but taken as 0.1 eV. The transitions between bands are smeared by 0.1 eV, and their lifetimes, which would smooth peaks and dips, are left out.", "A reflectance is a flat surface's at normal incidence, and the colour is that of its mirror reflection in daylight. They and ε are means over polarisations. The film is free-standing and has that mean ε, and the sunlight is AM1.5G. The sphere is far smaller than the wavelength, and a value for a range is a mean over photon energy.", "r²SCAN misplaces the f levels of La, so the transitions from or to them are unreliable.", "The lowest plasmon is taken as the first energy at which ε₁ rises through zero with an ε₂ under 2, or under 5 if that zero is sharp. The strongest peak of energy loss can lie far higher. Over 8 eV ε₁ often grazes zero, so the plasmon can be many eV wide, and another zero could have counted. Its energy hasn't been tested against measurement."], "caution": "The crystal's structure or ground state is in some doubt; see the notes after the results.", "structure": {"cell": {"a": 11.277, "b": 4.542, "c": 10.187, "beta": 114.27}, "sites": [["La", "4i", 0.0894, 0, 0.3699], ["La", "4i", 0.1728, 0, 0.0447], ["Zn", "4i", 0.398, 0, 0.3685], ["Zn", "4i", 0.4809, 0, 0.8654], ["Ge", "4i", 0.235, 0, 0.707]], "relaxed_in": "r²SCAN", "starting_structure": "a calculated one from the Alexandria database"}, "values": {"unscreened_plasma_energy_of_free_electrons_eV": 1.59, "least_unscreened_plasma_energy_over_polarisations_eV": 1.4, "polarisation_of_plasmon_and_onset": "in the direction in which the crystal conducts best", "lowest_plasmon_eV": 12.68, "interband_onset_eV": null, "reflectance_percent": {"450 nm": 55, "550 nm": 60, "633 nm": 58, "650 nm": 57}, "permittivity_at_633_nm": {"ε1": 2.8, "ε2": 27}, "interband_ε2": {"0.5 eV": 57, "0.75 eV": 51, "1 eV": 40, "1.25 eV": 30, "1.5 eV": 26, "2 eV": 27, "3 eV": 14, "5 eV": 7.9}, "colour_CIELAB": {"L*": 81, "a*": -3, "b*": 3, "C*": 4}, "sunlight_absorbed_by_an_opaque_piece_percent": 42, "daylight_through_a_10_nm_film_percent": 18, "width_of_hyperbolic_range_eV": 0.0, "absorption_of_a_small_sphere_in_water_um2_per_um3": {"400 to 700 nm": 14, "700 to 1350 nm": 4.2}, "mean_interband_ε2_from_800_to_2500_nm": 40}, "ground_state": {"method": "r²SCAN", "program": "dft", "energy_above_hull_meV_per_atom": 115, "magnetic_order": "none"}, "notes_on_the_results": {"notes": ["The free electrons' plasma energy is 1.59 eV (1.8 at 21° from a, 1.6 along b and 1.4 at 45° from c). The plasmon is given for light polarised in the direction in which the crystal conducts best. That polarisation's ε₁ first rises through zero at 0.12 eV, but with an ε₂ of 163 that is too damped to count as a plasmon. The lowest zero that is sharp, or has little loss, is the plasmon at 12.68 eV.", "For light polarised in the direction in which the crystal conducts best, the ε₂ of the transitions between bands is already over 1 at 0.3 eV, the lowest energy that is looked at, so no onset is given. A clear window, in which it stays under 1 just above the plasmon, is looked for only where the plasmon lies under 5 eV.", "At 633 nm, by axis, ε is −3.8 + 23i at 19° from c, 2.3 + 29i at 44° from a and 10 + 28i along b. Depending on the polarisation, the reflectance runs from 55 to 59%, a contrast of 4 points.", "The absorption of a small sphere of it in water has no strong, clear peak between 0.5 and 5 eV, but rises to 67 μm² per μm³ by 5 eV. The sphere's plasmon needs ε₁ near −3.5 and a small ε₂.", "From 0.90 eV to 2.29 eV, ε₁ is negative for one polarisation and positive for another. But to count as hyperbolic it has to be larger in size than ε₂ in both, and no such range is 0.05 eV wide. Within that stretch it comes nearest at 2.08 eV, where ε is −5.9 + 24i at 6° from c and 6.9 + 29i along b.", "The remaining notes are on the crystal's structure and ground state.", "Started from a learned potential's guess instead, DFT relaxes the crystal into another form, with space group C2/m and 25.27 Å³ per atom, which is 41 meV per atom lower, and which the energy above the hull doesn't count."]}, "run_times": {"this_property": ["r²SCAN single point with independent-particle optics (10 atoms, 288 k-points, 144-point k-mesh for the optics, 176 bands, k·p interpolation between the k-points): 44 s on 16 vCPUs (Intel Xeon)."]}}